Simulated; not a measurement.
{"reaction": "[Ta(H₃SiO₄)₂(OH)₃(H₂O)] ⇌ [Ta(H₃SiO₄)₂(OH)₄]⁻ + H⁺", "what": "Loss of a proton from Ta(V) with 2 × silicate, at a net charge of 0", "ligand": {"name": "silicate", "as_a_neutral_molecule": "H₄SiO₄", "SMILES_without_its_movable_protons,_and_with_its_donors_numbered": "[O-:1][Si]([O-:2])([O-:3])[O-:4]"}, "about": "An equilibrium in water at 25 °C and infinite dilution, of the sort that decides what wet etches, cleans and polishes dissolve and keep in solution. A complex here has one central atom, and is given in its lowest form found, with whatever number of bound waters that has. Ions and ligands are crossed to fill series, so many of these species would really precipitate, polymerise or react further, or form too slowly to be seen, and none of that is considered.", "series": ["Loss of a proton from M(V) with 2 × silicate, at a net charge of 0", "Loss of a proton from Ta(V) with 2 × L, at a net charge of 0", "Loss of a proton from Ta(V) with n × silicate, at a net charge of 0", "Loss of a proton from Ta(V) with 2 × silicate, at a net charge of q"], "method": {"solvent": "There are two models of the water, both inside a continuum. The fuller one gives each solute 12 explicit outer waters, beyond any that are bound to its centre. The other has no outer waters. The continuum has no hydrogen bonds, and hydrates small or highly charged ions too weakly, so without outer waters a reaction that neutralises charge is often too favourable by many powers of ten.", "structures": "The learned potential OrbMol-v2, with a cheap continuum and corrections from DFT, searched the number of bound waters, the donors, the protons' places, the shape and the conformation. The lowest forms were then relaxed in B3LYP-D4 by PySCF, in C-PCM water with SMD's radii, with def2-SVP on H to F, def2-TZVP on heavier atoms (less the main groups' f functions), and diffuse functions on N, chalcogens and halogens. They were ranked by their free energy in ωB97M-V, the main method, less 8 kJ/mol for each bound water, which is our estimate of its gain from outer waters. The lowest was given outer waters, as were any close second and any likely form with one or two more bound waters, which may last only among outer ones. The lowest of those was then taken, by that method and the potential's vibrations, or by DFT's own where those were in doubt. It's used in every method. The model with no outer waters uses the form from which that cluster was begun, which needn't be its own lowest. Except under its clusters, a species is described below as it is with no outer waters.", "outer_waters": "The learned potential searched about 250 arrangements of the outer waters on that form, and B3LYP-D4 relaxed the whole of the likeliest cluster in which the solute keeps its protons and ligands. Its vibrations are from one-sided differences of DFT's forces, less the potential's estimate of their anharmonic error. A solute X has the chemical potential of X(H₂O)₁₂, less that of (H₂O)₁₂ at a twelfth of the liquid's concentration. One minimum so stands for the liquid's many arrangements. Bound waters may come off as it relaxes, which leaves more than 12 outer ones, and those further ones are subtracted at water's own chemical potential. The solute's conformation isn't searched again among the waters, so it may keep an inner hydrogen bond that they would really open. A free ligand, or an ion with only water's ligands, usually has the mean of two or three independent searches. Any CCSD(T) value with outer waters is ωB97M-V's, plus what CCSD(T) changes in the reaction without them, in which each proton is for this counted as H₃O⁺ less H₂O. There is none if a species has another form among the waters.", "free_energies": "All methods share the terms for nuclear motion: a rigid rotor with B3LYP-D4's unscaled harmonic vibrations, from differences of its forces, with Grimme's free-rotor entropy for modes under about 100 cm⁻¹. Small imaginary wavenumbers, which waters' nearly free turns often give, count as real. The terms include the spin's multiplicity and the symmetry number, which for a complex and its clusters is that of its donors on the nearest ideal polyhedron, halved if it's chiral and its ligand isn't. A linear complex has the whole molecule's, if that is larger. Other forms, conformers and orbital degeneracy aren't counted. Solutes are at 1 mol/L, and water is the pure liquid.", "stand_ins": "So it searched again, with a closed-shell element standing in for the centre, for the outer waters of [Ta(H₃SiO₄)₂(OH)₃(H₂O)], and for the forms and outer waters of [Ta(H₃SiO₄)₂(OH)₄]⁻. DFT relaxed both results with the real element, and the second was taken if it was clearly lower or a new form.", "energies": "Final energies are single points by PySCF, in the def2-TZVPD basis with density fitting, in SMD's continuum of water at 25 °C, with SMD18's radii for Br and I and at least 2 Å for each metal. Elements past Kr have def2's scalar-relativistic core potentials, and there is no other relativity, no spin–orbit coupling and no counterpoise correction. The second continuum is C-PCM, with 1.2 times the van der Waals radii (1.32 Å for H, and at least 2.4 Å for metals) and no surface tensions. The values in a vacuum are on the same structures. There most ions with two or more negative charges don't bind their last electrons, which only the basis holds in.", "water": "With outer waters, a water molecule's chemical potential is the step from (H₂O)₁₂ to (H₂O)₁₃, by the means of about 16 searches of each. Without them, it's that of one molecule in the continuum, at 55.34 mol/L.", "protons": "With outer waters, the proton's chemical potential is calculated, as the step from (H₂O)₁₂ to H⁺(H₂O)₁₂. Without them it isn't calculated: its hydration free energy is −1112.5 kJ/mol, which Tissandier and colleagues derived from measurements (as given by Kelly, Cramer and Truhlar, J. Phys. Chem. B 111, 408).", "properties": "Charges, spins and Wiberg's bond orders are of ωB97M-V's orbitals in SMD, in intrinsic atomic orbitals that are built on the free atoms' Hartree–Fock orbitals. The frontier levels are that calculation's too, where the lowest empty one is often a diffuse state, and the dipole is about the centre of mass.", "tests": "Of 464 species that were searched again with twice the starts, 13 came out over 14 kJ/mol lower with outer waters, which is 2.5 powers of ten in a constant, and 13 as much higher. The largest fall was 25 kJ/mol. Of 925 searches of outer waters on ions that had several, 1 ended over 25 kJ/mol above their middle one, or the lower of two. Such a stray is left out, but wouldn't be noticed in a complex with a ligand, which nearly always has only one. In 189 reactions with no outer waters, ωB97M-V/def2-QZVPPD was 2.9 kJ/mol from the main method on average (4.2% of their free energies' mean size). In 189 reactions with no outer waters, ωB97M-V by Psi4 was 0.9 kJ/mol from the main method on average (1.3% of their free energies' mean size).", "runs": "The runs below include those on rival forms, whose warnings needn't apply to the forms that are used."}, "results": [{"model": "with 12 outer waters", "equation": "[Ta(H₃SiO₄)₂(OH)₃(H₂O)] ⇌ [Ta(H₃SiO₄)₂(OH)₄]⁻ + H⁺", "known_error": "Against 183 pKa values of complexes and oxoacids that were measured, or follow from measured constants, ωB97M-V's values with 12 outer waters were 1.6 powers of ten off on average (26% of their mean size), with a mean error of −0.3. The other methods' average misses were: PBE0-D3(BJ) 2.2, r²SCAN-D4 2.6, CCSD(T) 2.1 (on 81). Between like-charged cases that differ only in the ion or the ligand, the 1548 changes were off by 55% of their measured mean size, and 90% of the 1221 of a power of ten or more had the right sign. Within one oxidation state, the 563 changes were off by 80% of their measured mean size, and 85% of the 362 of a power of ten or more had the right sign. The check of ωB97M-V, whose marks were 2 powers of ten, 50% and 85%, was missed. For the 50 with this case's charges, the mean error was −1.0, with a standard deviation of 2.2. For the 2 with this ligand, the mean error was +1.0. Too few have this ion to give an error for those.", "scatter": "Independent searches of one solute's outer waters scatter by about 6 kJ/mol, which here is a standard deviation of about 1.4 in the value.", "pKa": {"ωB97M-V": 1.8, "PBE0-D3(BJ)": 0.5, "r²SCAN-D4": 0.0}, "agreement": "The 3 methods agree in sign, and span 1.8, or 100% of ωB97M-V's value. They share the structures and the model of the water, whose errors aren't in that spread."}, {"model": "with no outer waters", "equation": "[Ta(H₃SiO₄)₂(OH)₃(H₂O)] ⇌ [Ta(H₃SiO₄)₂(OH)₄]⁻ + H⁺", "known_error": "Against 184 pKa values of complexes and oxoacids that were measured, or follow from measured constants, ωB97M-V's values with no outer waters were 3.7 powers of ten off on average (61% of their mean size), with a mean error of −1.6. The other methods' average misses were: PBE0-D3(BJ) 3.7, r²SCAN-D4 3.6, LC-ωPBE-D3(BJ) 3.8, CCSD(T) 4.3 (on 98). Between like-charged cases that differ only in the ion or the ligand, the 1583 changes were off by 91% of their measured mean size, and 87% of the 1256 of a power of ten or more had the right sign. Within one oxidation state, the 564 changes were off by 118% of their measured mean size, and 85% of the 363 of a power of ten or more had the right sign. The check of ωB97M-V, whose marks were 2 powers of ten, 50% and 85%, was missed. For the 51 with this case's charges, the mean error was −1.4, with a standard deviation of 3.9. For the 2 with this ligand, the mean error was +2.7. Too few have this ion to give an error for those.", "pKa": {"ωB97M-V": 1.5, "PBE0-D3(BJ)": 4.1, "r²SCAN-D4": 2.9, "LC-ωPBE-D3(BJ)": 3.9}, "agreement": "The 4 methods agree in sign, and span 2.6, or 173% of ωB97M-V's value. They share the structures and the model of the water, whose errors aren't in that spread.", "in_another_continuum": {"ωB97M-V in C-PCM": 0.9}}], "free_energy's_parts_kJ_per_mol": {"ωB97M-V energy in a vacuum": 1294.8, "ωB97M-V SMD solvation": -127.4, "the protons' cited hydration": -1112.5, "B3LYP-D4 nuclear motion, with spin and symmetry": -46.2, "total with no outer waters": 8.7, "ωB97M-V change to the model with outer waters": 1.3, "total with 12 outer waters": 10.0}, "species": [{"species": "[Ta(H₃SiO₄)₂(OH)₃(H₂O)]", "spin": "singlet", "coordination_number": 6, "shape": "distorted octahedral", "opposite_each_other": ["H₂O and OH", "O of H₃SiO₄ and OH", "O of H₃SiO₄ and OH"], "bonds_to_the_centre": [{"donor": "O of H₃SiO₄", "B3LYP-D4_lengths_Å": [1.956, 1.972], "ωB97M-V_bond_orders": [0.82, 0.76]}, {"donor": "OH", "B3LYP-D4_lengths_Å": [1.913, 1.973, 1.984], "ωB97M-V_bond_orders": [0.96, 0.81, 0.77]}, {"donor": "H₂O", "B3LYP-D4_lengths_Å": [2.338], "ωB97M-V_bond_orders": [0.26]}], "ωB97M-V_charges_e": {"Ta": 2.01, "H₃SiO₄, on average": -0.49, "OH, on average": -0.39, "H₂O": 0.14}, "the_ligands'_movable_protons_are_on": {"O": 6}, "most_positive_proton": {"on": "O", "ωB97M-V_charge_e": 0.435, "B3LYP-D4_bond_length_Å": 0.971}, "ωB97M-V_levels_eV": {"highest filled": -11.132, "lowest empty": 0.487}, "ωB97M-V_dipole_D": 13.31, "ωB97M-V_SMD_solvation_energy_kJ_per_mol": -192.5, "B3LYP-D4_zero_point_energy_kJ_per_mol": 419.7, "symmetry_number": 1, "searched": {"relaxations by the learned potential": 616, "constitutions ranked by DFT": 50, "forms that DFT began to relax": 14}, "other_forms": [{"form": "[TaO(H₃SiO₄)₂(OH)(H₂O)₂]", "spin": "singlet", "shape": "octahedral", "donors": {"O of H₃SiO₄": 2, "H₂O": 2, "OH": 1, "O": 1}, "the_ligands'_movable_protons_are_on": {"O": 6}, "free_energy_above_it_with_no_outer_waters_kJ_per_mol": {"ωB97M-V": 13.1, "PBE0-D3(BJ)": 12.0, "r²SCAN-D4": 14.7, "LC-ωPBE-D3(BJ)": 14.6}}, {"form": "[Ta(H₃SiO₄)₂(OH)₃]", "spin": "singlet", "shape": "trigonal bipyramidal", "donors": {"O of H₃SiO₄": 2, "OH": 3}, "the_ligands'_movable_protons_are_on": {"O": 6}, "free_energy_above_it_with_no_outer_waters_kJ_per_mol": {"ωB97M-V": 22.9, "PBE0-D3(BJ)": 17.8, "r²SCAN-D4": 25.1, "LC-ωPBE-D3(BJ)": 18.6}}], "B3LYP-D4_harmonic_wavenumbers_cm⁻¹": "30 41 44 79 93 117 123 132 149 155 170 176 184 196 204 211 220 227 238 256 268 281 298 301 305 312 335 343 371 381 386 401 410 447 487 501 512 526 537 582 591 605 629 665 761 789 802 807 826 855 859 864 887 909 918 932 956 984 1024 1089 1593 3422 3434 3560 3726 3793 3796 3803 3810 3811 3818 3824", "B3LYP-D4_atoms_Å": "Ta 0.000 0.000 0.000; O -0.126 -1.022 -1.663; Si -1.004 -1.015 -3.039; O -2.473 -1.689 -2.746; O -1.094 0.536 -3.554; O -0.326 -1.853 -4.265; O -0.344 -1.523 1.204; Si -1.197 -1.806 2.549; O -2.776 -1.728 2.056; O -0.807 -3.278 3.128; O -0.891 -0.664 3.682; O 1.913 -0.003 0.043; O -0.339 1.144 1.571; O -0.366 1.598 -1.119; O -2.327 -0.172 -0.146; H -0.395 -2.819 -4.267; H -1.257 -3.630 3.910; H -0.873 1.167 -2.827; H -0.722 0.209 3.265; H -2.866 -1.416 -1.898; H -3.484 -1.613 2.708; H 2.446 0.343 0.775; H -0.783 2.400 -0.773; H -2.737 -0.677 0.596; H -0.638 2.064 1.551; H -2.800 0.673 -0.207", "forms_compared_with_outer_waters": {"about": "Each is from its own search, and as DFT left it. Their free energies are by ωB97M-V and the learned potential's vibrations, and are unsure by about 10 kJ/mol. ", "forms": [{"form": "[Ta(H₃SiO₄)₂(OH)₃(H₂O)]", "spin": "singlet", "shape": "octahedral", "donors": {"O of H₃SiO₄": 2, "OH": 3, "H₂O": 1}, "the_ligands'_movable_protons_are_on": {"O": 6}, "free_energy_kJ_per_mol": 0}, {"form": "[TaO(H₃SiO₄)₂(OH)(H₂O)₂]", "spin": "singlet", "shape": "octahedral", "donors": {"O of H₃SiO₄": 2, "H₂O": 2, "OH": 1, "O": 1}, "the_ligands'_movable_protons_are_on": {"O": 6}, "free_energy_kJ_per_mol": 8}]}, "its_clusters_with_outer_waters": [{"hydrogen_bonds_given_to_the_outer_waters": 7, "hydrogen_bonds_taken_from_them": 7, "ωB97M-V_charge_on_them_e": 0.21, "B3LYP-D4_bonds_to_the_centre_Å": {"O of H₃SiO₄": [1.964, 1.968], "OH": [1.878, 1.999, 2.019], "H₂O": [2.294]}, "ωB97M-V_chemical_potential_less_that_with_no_outer_waters_kJ_per_mol": -4.5}], "the_first_cluster's_B3LYP-D4_atoms_Å": "Ta 0.000 0.000 0.000; O 0.174 -0.999 -1.682; Si -0.318 -0.905 -3.230; O -1.721 -1.709 -3.494; O -0.469 0.700 -3.573; O 0.794 -1.604 -4.204; O -0.716 -1.500 1.054; Si -1.973 -1.780 2.044; O -3.240 -1.941 0.992; O -1.880 -3.120 2.938; O -2.144 -0.453 3.006; O 1.792 -0.123 0.549; O -0.657 1.215 1.472; O 0.060 1.662 -1.108; O -2.195 0.073 -0.665; H 0.443 -2.284 -4.823; H -1.396 -3.123 3.814; H -0.274 1.253 -2.768; H -1.687 0.332 2.598; H -2.605 -1.235 -3.525; H -4.136 -2.106 1.325; H 2.449 0.610 0.788; H -0.456 2.442 -0.800; H -2.826 -0.555 -0.263; H -1.083 2.056 1.204; H -2.691 0.903 -0.895; O -3.117 3.572 -6.201; H -3.878 3.354 -6.761; H -3.248 4.504 -5.965; O -1.610 3.473 0.114; H -1.568 4.440 0.153; H -2.403 3.240 -0.426; O 1.332 2.402 2.995; H 0.610 1.961 2.485; H 1.011 3.301 3.156; O -0.812 -3.440 -5.540; H -1.096 -3.205 -6.436; H -1.442 -2.982 -4.946; O -3.502 2.301 -1.420; H -4.461 2.296 -1.286; H -3.354 2.273 -2.402; O -2.920 1.913 -4.014; H -2.986 2.514 -4.793; H -2.009 1.540 -4.002; O 2.532 2.896 -1.316; H 1.650 2.453 -1.293; H 2.336 3.839 -1.422; O -0.624 -3.044 5.282; H -1.014 -3.654 5.926; H -0.900 -2.138 5.575; O -1.421 -0.461 5.673; H -2.208 -0.347 6.226; H -1.746 -0.397 4.744; O 3.312 1.911 1.144; H 3.105 2.410 0.318; H 2.680 2.250 1.824; O -4.069 -0.517 -3.645; H -3.794 0.416 -3.824; H -4.486 -0.493 -2.771; O -2.648 -3.475 -1.411; H -2.290 -2.854 -2.075; H -2.854 -2.925 -0.631"}, {"species": "[Ta(H₃SiO₄)₂(OH)₄]⁻", "spin": "singlet", "coordination_number": 6, "shape": "octahedral", "opposite_each_other": ["O of H₃SiO₄ and OH", "O of H₃SiO₄ and OH", "OH and OH"], "bonds_to_the_centre": [{"donor": "O of H₃SiO₄", "B3LYP-D4_lengths_Å": [2.0, 2.003], "ωB97M-V_bond_orders": [0.7, 0.69]}, {"donor": "OH", "B3LYP-D4_lengths_Å": [1.959, 1.984, 2.022, 2.032], "ωB97M-V_bond_orders": [0.85, 0.78, 0.7, 0.68]}], "ωB97M-V_charges_e": {"Ta": 1.99, "H₃SiO₄, on average": -0.6, "OH, on average": -0.45}, "the_ligands'_movable_protons_are_on": {"O": 6}, "most_positive_proton": {"on": "O", "ωB97M-V_charge_e": 0.428, "B3LYP-D4_bond_length_Å": 0.969}, "ωB97M-V_levels_eV": {"highest filled": -10.62, "lowest empty": 0.576}, "ωB97M-V_dipole_D": 8.33, "ωB97M-V_SMD_solvation_energy_kJ_per_mol": -319.9, "B3LYP-D4_zero_point_energy_kJ_per_mol": 387.9, "symmetry_number": 2, "searched": {"relaxations by the learned potential": 616, "constitutions ranked by DFT": 57, "forms that DFT began to relax": 18}, "B3LYP-D4_harmonic_wavenumbers_cm⁻¹": "24 32 62 80 107 112 136 144 168 175 187 190 195 216 220 226 234 244 250 258 277 290 294 313 325 334 343 352 393 406 409 416 461 470 489 494 507 569 590 612 634 664 693 710 790 795 802 809 818 864 888 902 912 920 951 998 1082 1154 1170 3231 3308 3432 3806 3812 3813 3816 3820 3829 3836", "B3LYP-D4_atoms_Å": "Ta 0.000 0.000 0.000; O -1.315 0.927 1.192; Si -1.903 0.904 2.699; O -0.730 0.332 3.695; O -2.275 2.398 3.281; O -3.284 0.027 2.785; O -3.507 -2.091 1.053; Si -2.508 -2.310 -0.245; O -1.085 -1.672 0.156; O -3.060 -1.568 -1.597; O -2.487 -3.935 -0.475; O -1.147 0.284 -1.653; O 0.910 1.664 -0.489; O 1.386 -1.135 -0.852; O 1.026 -0.182 1.733; H 0.068 0.066 3.166; H -3.095 2.809 2.970; H -3.371 -0.750 2.184; H -4.390 -2.489 1.043; H -2.096 -4.278 -1.292; H -2.484 -0.783 -1.813; H -1.101 1.109 -2.156; H 0.836 2.151 -1.322; H 2.283 -0.791 -0.973; H 1.833 -0.717 1.733", "its_clusters_with_outer_waters": [{"hydrogen_bonds_given_to_the_outer_waters": 7, "hydrogen_bonds_taken_from_them": 6, "ωB97M-V_charge_on_them_e": 0.12, "B3LYP-D4_bonds_to_the_centre_Å": {"O of H₃SiO₄": [1.989, 2.046], "OH": [1.978, 1.979, 1.987, 2.027]}, "ωB97M-V_chemical_potential_less_that_with_no_outer_waters_kJ_per_mol": -10.3}], "the_first_cluster's_B3LYP-D4_atoms_Å": "Ta 0.000 0.000 0.000; O -1.381 0.699 1.339; Si -1.896 0.235 2.810; O -0.618 -0.393 3.626; O -2.478 1.472 3.705; O -3.131 -0.854 2.708; O -3.332 -2.865 0.788; Si -2.293 -2.502 -0.418; O -0.982 -1.726 0.116; O -3.095 -1.479 -1.431; O -1.823 -3.883 -1.177; O -1.221 0.330 -1.584; O 0.699 1.812 -0.378; O 1.365 -0.960 -1.063; O 1.148 -0.210 1.608; H 0.191 -0.405 3.050; H -3.320 1.897 3.394; H -3.107 -1.595 2.059; H -3.280 -3.742 1.271; H -0.912 -3.798 -1.578; H -2.493 -0.706 -1.665; H -1.155 1.171 -2.077; H 0.328 2.343 -1.118; H 2.320 -0.727 -1.054; H 2.029 -0.655 1.610; O -5.113 0.161 -0.576; H -4.466 -0.514 -0.899; H -5.763 0.264 -1.287; O -3.424 2.230 0.191; H -2.642 1.724 0.511; H -4.037 1.543 -0.162; O -2.820 4.244 -1.517; H -3.555 4.331 -2.143; H -3.087 3.510 -0.903; O -5.740 -0.032 2.152; H -4.866 -0.367 2.451; H -5.639 -0.002 1.175; O -0.673 2.929 -2.502; H -0.343 3.280 -3.342; H -1.445 3.494 -2.238; O 3.339 2.321 -0.109; H 2.357 2.194 -0.202; H 3.560 3.046 -0.712; O -3.192 -5.201 2.039; H -4.072 -5.537 2.266; H -2.876 -5.772 1.293; O 3.617 -1.435 1.570; H 3.924 -1.031 0.724; H 4.209 -1.078 2.250; O 0.668 -3.400 -2.091; H 0.740 -3.320 -3.054; H 0.940 -2.512 -1.736; O -4.743 2.538 2.626; H -4.314 2.609 1.741; H -5.253 1.699 2.543; O 4.020 -0.187 -0.826; H 4.722 -0.254 -1.490; H 3.891 0.780 -0.638; O -2.161 -6.411 -0.173; H -2.801 -6.888 -0.723; H -2.046 -5.534 -0.612"}], "run_times": ["a search by a learned potential (OrbMol-v2, with a cheap continuum), with single points by B3LYP-D4 in C-PCM water in PySCF (29 atoms): 567 s on 16 vCPUs (AMD EPYC).", "relaxation of the likeliest forms by B3LYP-D4 in C-PCM water, in PySCF, 4 runs (25 to 29 atoms): 657 to 1,014 s each on 16 vCPUs (AMD EPYC).", "a search by a learned potential (OrbMol-v2, with a cheap continuum), with single points and forces by B3LYP-D4 in C-PCM water in PySCF, 2 runs (28 to 29 atoms): 815 to 1,450 s each on 16 vCPUs (AMD EPYC).", "a search by a learned potential (OrbMol-v2, with a cheap continuum), with single points by B3LYP-D4 in C-PCM water in PySCF (3 atoms): 18 s on 8 vCPUs (AMD EPYC).", "relaxation of the likeliest forms by B3LYP-D4 in C-PCM water, in PySCF (3 atoms): 17 s on 4 vCPUs (AMD EPYC).", "vibrations by B3LYP-D4 in C-PCM water, in PySCF (3 atoms): 5 s on 4 vCPUs (AMD EPYC).", "def2-TZVPD single points in PySCF, in four functionals in SMD water, and in ωB97M-V also in C-PCM and a vacuum (3 atoms): 11 s on 4 vCPUs (AMD EPYC).", "def2-TZVPD single points in PySCF, in four functionals in SMD water, and in ωB97M-V also in C-PCM and a vacuum, 9 runs (23 to 26 atoms): 505 to 1,124 s each on 8 vCPUs (AMD EPYC).", "vibrations by B3LYP-D4 in C-PCM water, in PySCF, 4 runs (23 to 26 atoms): 1,091 to 1,707 s each on 16 vCPUs (AMD EPYC, Intel Xeon).", "a search for forms with more bound waters by a learned potential (OrbMol-v2, with a cheap continuum), with single points by B3LYP-D4 in C-PCM water in PySCF, 2 runs (28 to 29 atoms): 82 to 105 s each on 8 vCPUs (AMD EPYC).", "a search of outer waters by a learned potential (OrbMol-v2, with a cheap continuum), 3 runs (61 to 62 atoms): 1,083 to 1,434 s each on 32 vCPUs (AMD EPYC).", "relaxation with outer waters by B3LYP-D4 in C-PCM water, in PySCF, 6 runs (61 to 62 atoms): 776 to 1,831 s each on 32 vCPUs (AMD EPYC).", "a search of outer waters by a learned potential (OrbMol-v2, with a cheap continuum), with a closed-shell stand-in for the centre, 3 runs (61 to 62 atoms): 1,002 to 1,939 s each on 32 vCPUs (AMD EPYC, Intel Xeon).", "def2-TZVPD single points in PySCF, in three functionals in SMD water, 3 runs (61 to 62 atoms): 1,201 to 1,449 s each on 32 vCPUs (AMD EPYC, Intel Xeon).", "vibrations with outer waters by B3LYP-D4 in C-PCM water, in PySCF, 8 runs (61 to 62 atoms): 2,449 to 4,099 s each on 32 vCPUs (AMD EPYC, Intel Xeon).", "a search by a learned potential (OrbMol-v2, with a cheap continuum and a closed-shell stand-in for the centre), with single points and forces by B3LYP-D4 in C-PCM water in PySCF (28 atoms): 755 s on 16 vCPUs (AMD EPYC)."]}